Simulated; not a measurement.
{"formula": "CoIrS4", "space_group": "P2_1/c", "property": "electric field gradients and quadrupole couplings", "method": {"name": "r²SCAN", "program": "dft", "known_error": "These runs use the DFT code's usual PAW data, as the ground state did."}, "notes": ["The gradients are for atoms at rest. Vzz is the tensor's principal value of largest size. A coupling is the size of eQVzz/h, for the isotope's tabulated quadrupole moment Q (Stone, IAEA, INDC(NDS)-0833, 2021). A site's number counts its element's sites in the structure's order.", "Spin–orbit coupling is left out, which can move the gradients at and beside Ir. In our tests it moved some heavy elements' by next to nothing, and Bi's in Bi₂Se₃ by over half.", "The gradients are those of the magnetic state, whose order, uneven filling of the orbitals or slight distortion can give a site a gradient or an asymmetry that the structure's symmetry forbids. Where it makes a site's atoms differ, the largest is given. An NQR line leaves out the hyperfine field of that order, which would split it.", "The remaining notes are on the crystal's structure and ground state.", "Without a U, r²SCAN can turn an insulating sulfide or selenide with moments into a metal, as r²SCAN did GaV₄S₈ in our tests, though most such metals had no gap in HSE06 either.", "r²SCAN can give a metal moments that are too large, or that the real one lacks, and can choose the wrong order."], "caution": "Some of these results are doubtful; see the notes after them.", "values": {"sites": {"Co": {"Vzz_1e21_V_per_m2": -2.4, "asymmetry": 0.93, "isotope": "59Co", "quadrupole_coupling_size_MHz": 24.4, "highest_NQR_line_MHz": 4.75}, "Ir": {"Vzz_1e21_V_per_m2": -6.48, "asymmetry": 0.46, "Vzz_axis": "at 66° to its shortest bond (to S)", "isotope": "191Ir", "quadrupole_coupling_size_MHz": 128, "highest_NQR_line_MHz": 66.2}, "S1": {"Vzz_1e21_V_per_m2": 17.5, "asymmetry": 0.67, "isotope": "33S", "quadrupole_coupling_size_MHz": 29.4, "highest_NQR_line_MHz": 15.7}, "S2": {"Vzz_1e21_V_per_m2": 13.5, "asymmetry": 0.69, "isotope": "33S", "quadrupole_coupling_size_MHz": 22.7, "highest_NQR_line_MHz": 12.2}}}, "structure": {"cell": {"a": 5.655, "b": 5.635, "c": 5.634, "beta": 89.89}, "sites": [["Co", "2a", 0, 0, 0], ["Ir", "2d", 0.5, 0, 0.5], ["S", "4e", 0.1072, 0.11, 0.389], ["S", "4e", 0.3836, 0.613, 0.3871]], "relaxed_in": "r²SCAN", "starting_structure": "a calculated one from the Alexandria database"}, "ground_state": {"method": "r²SCAN", "program": "dft", "energy_above_hull_meV_per_atom": 20, "magnetic_order": "ferromagnetic"}, "notes_on_the_results": {"notes": ["By Löwdin's projections in the DFT code, Ir's d orbitals hold 7.86 electrons, and dxy + dx²−y² − (dxz + dyz)/2 − dz² is −0.14, with z along the axis of Vzz. These counts move charge from anions to cations, so they compare only between sites with like neighbours, and to about 0.03 electron. A positive imbalance makes Vzz more positive, but uneven p orbitals, which aren't counted, often outweigh it.", "The gradient at Ir is less sure than the known error says.", "At Co, S1 and S2, a coarser mesh of k-points may change the gradient by up to a quarter, or by 0.04 × 10²¹ V/m² where it is small.", "Where the asymmetry is near 1, Vzz's sign and axis say little."]}, "run_times": {"this_property": ["r²SCAN single point with electric field gradients (12 atoms, 1,008 k-points, spin-polarised): 65 s on 16 vCPUs (Intel Xeon).", "r²SCAN single point with electric field gradients on a coarser k-mesh as a check (12 atoms, 490 k-points, spin-polarised): 73 s on 16 vCPUs (Intel Xeon).", "r²SCAN single point (12 atoms, 560 k-points, spin-polarised): 64 s on 16 vCPUs (AMD EPYC).", "Together these used 54 vCPU-minutes."]}}